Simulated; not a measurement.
{"formula": "K5Pr4Si4O16F", "space_group": "I-4", "property": "elastic stiffness", "method": {"name": "r²SCAN, from the stresses under strains of about 1% with the atoms relaxed, at 0 K", "program": "our DFT code", "known_error": "In our tests of r²SCAN on semiconductors and insulators without moments, the bulk modulus was typically 6% from the measured one (167 crystals), and the shear modulus 4%, mostly too high (57)."}, "notes": ["The constants are the independent ones, in Voigt's notation, with x along a and y in the plane of a and b.", "The first three moduli are a polycrystal's, as Hill's means of Reuss's and Voigt's bounds, and they give the sound speeds and the Debye temperature. The hydrostatic bulk modulus is a single crystal's, in the limit of zero pressure. The minimum conductivity is Cahill's estimate of what vibrations alone would carry in the same solid fully disordered, at high temperature, and isn't the crystal's.", "An elastically stable crystal can still have unstable vibrations.", "With 4f held in the core, any softening from those electrons' order or their response to a strain is left out. In our tests on 19 such crystals of trivalent lanthanides, eight of them elements, the bulk modulus was typically 4% from the measured one.", "The remaining notes are on the crystal's structure and ground state.", "Pr is calculated as trivalent, with its 4f electrons held in the core, so their moment and levels are left out. Its PAW file is pslibrary's, regenerated with an added f projector that was set by agreement with VASP.", "Pr's filled 4f level can really lie above the anions' bands, and narrow the gap greatly.", "The gap in r²SCAN is usually too narrow, unless a real 4f level lies inside it."], "structure": {"cell": {"a": 12.409, "c": 5.521}, "sites": [["K", "2a", 0, 0, 0], ["K", "8g", 0.0924, 0.3975, 0.5003], ["Pr", "8g", 0.1177, 0.8156, 0.4827], ["Si", "8g", 0.1042, 0.2453, 0.991], ["O", "8g", 0.0357, 0.2057, 0.7539], ["O", "8g", 0.0507, 0.1973, 0.2389], ["O", "8g", 0.116, 0.3764, 0.0046], ["O", "8g", 0.1997, 0.7737, 0.0538], ["F", "2b", 0, 0, 0.5]], "relaxed_in": "r²SCAN", "starting_structure": "a calculated one from the Materials Project"}, "values": {"bulk_modulus_GPa": 97.9, "shear_modulus_GPa": 44.8, "young_modulus_GPa": 117, "poisson_ratio": 0.3, "elastically_stable": true, "elastic_constants_GPa": {"C11": 170, "C12": 63.7, "C13": 60.6, "C33": 171, "C44": 42.7, "C66": 36.1, "C16": -11.9}, "density_g_per_cm3": 4.48, "hydrostatic_bulk_modulus_GPa": 97.9, "bulk_modulus_bounds_GPa": [97.9, 97.9], "shear_modulus_bounds_GPa": [43.5, 46.1], "universal_anisotropy_index": 0.3, "bulk_over_shear_modulus": 2.19, "young_moduli_along_x_y_z_GPa": [130, 130, 139], "linear_compressibilities_along_x_y_z_per_TPa": [3.37, 3.37, 3.46], "longitudinal_sound_speed_km_per_s": 5.93, "transverse_sound_speed_km_per_s": 3.16, "mean_sound_speed_km_per_s": 3.53, "debye_temperature_K": 435, "minimum_lattice_thermal_conductivity_W_per_m_K": 1.2}, "ground_state": {"method": "r²SCAN", "program": "our DFT code", "energy_above_hull_meV_per_atom": 0, "magnetic_order_without_4f_moments": "none"}, "run_times": {"this_property": ["Our DFT code, r²SCAN relaxation in a fixed cell for the elastic constants, 5 runs (30 atoms, 48 k-points): from 18 s (3 steps) to 56 s (5 steps) on 16 vCPUs (AMD EPYC), summing to 3.3 min."]}}